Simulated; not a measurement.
{"formula": "BaLaO2I", "space_group": "P2_1/m", "property": "orbital make-up of the electronic states", "method": {"name": "r²SCAN+rVV10, with Löwdin's projections of the states", "program": "our DFT code", "known_error": "In our tests on 61 crystals, our DFT code and VASP agreed within 0.05 eV on a centre and 1 point on a share nine times in ten, but another choice of orbitals often changes a share by 10 to 60% of itself, and typically moves a centre by 0.1 eV, or by 0.3 for an early metal's d and 0.7 for a metal's p."}, "notes": ["Our DFT code projects the states on free atoms' orbitals, made orthogonal by Löwdin's method, and our own script averages over energy, so counts and shares are approximate.", "A shell's centre is the mean energy of the middle 80% of its filled states, over all its element's atoms, and its marks are the means around their 10% and 90% points. Its count includes its share of the bonds, so a formally empty shell has one too.", "What a shell has below the lowest energy that is counted, as in the 2s bands of N, O and F, is left out, so its count can be short.", "Energies are from the valence-band top, and states are counted down to −12 eV, or −17 for Ba 5p. A shell may have gaps between its marks, so its centre is a mean and needn't be a level. Weight in a distant band can pull a mark far out, and the centre too.", "The shares of the highest filled and the lowest empty state are means over any states that are degenerate with them. Those within 0.3 eV can differ, since a flatter band nearby can outweigh that state.", "The rest of the states lies in shells that aren't named, such as most elements' outer s, or in no orbital, as between the atoms. At the lowest empty state it is so large that the named shells are a poor description. Most metals' empty p shells aren't projected on, so their neighbours' counts and shares take in part of that weight.", "The empty d shell of Ba is projected on for the shares, and not for the counts.", "The d shells of Ba and La are wide enough to take in part of the neighbours' states, so their weight in the filled states can be too high.", "The f shell of La is empty in the free atom, so its count is mixed in from other states, and its weight in the filled states depends much on the projection.", "r²SCAN puts the empty f levels of La too low, so their share of the lowest empty states can be too high.", "These states are calculated without spin–orbit coupling, which would split Ba 5p and I 5p.", "The remaining notes are on the crystal's structure and ground state.", "The gap in r²SCAN+rVV10 is typically 20 to 30% too narrow, by our tests."], "structure": {"cell": {"a": 7.596, "b": 4.4, "c": 8.581, "beta": 106.55}, "sites": [["Ba", "2e", 0.1713, 0.25, 0.4231], ["La", "2e", 0.1427, 0.25, 0.9078], ["O", "2e", 0.9801, 0.25, 0.1028], ["O", "2e", 0.9992, 0.25, 0.644], ["I", "2e", 0.5486, 0.25, 0.2387]], "relaxed_in": "r²SCAN+rVV10", "starting_structure": "a calculated one from the Alexandria database"}, "values": {"filled_shells": {"Ba 5p": {"electrons_per_atom": 5.9, "centre_eV": -10.33, "lower_mark_eV": -10.8, "upper_mark_eV": -9.3}, "La 5d": {"electrons_per_atom": 1.4, "centre_eV": -1.57, "lower_mark_eV": -3.6, "upper_mark_eV": -0.7}, "La 4f": {"electrons_per_atom": 0.2, "centre_eV": -0.76, "lower_mark_eV": -1.7, "upper_mark_eV": -0.2}, "O 2p": {"electrons_per_atom": 5.0, "centre_eV": -0.92, "lower_mark_eV": -1.9, "upper_mark_eV": -0.2}, "I 5p": {"electrons_per_atom": 5.5, "centre_eV": -1.65, "lower_mark_eV": -2.3, "upper_mark_eV": -0.8}}, "shares_within_0.3_eV_of_the_valence_band_top_percent": {"O 2p": 82, "I 5p": 5, "La 4f": 3, "La 5d": 2, "Ba 5d": 2, "the rest": 5}, "shares_within_0.3_eV_of_the_conduction_band_bottom_percent": {"Ba 5d": 30, "La 5d": 19, "La 4f": 10, "O 2p": 5, "I 5p": 1, "the rest": 35}, "shares_of_the_highest_filled_state_percent": {"O 2p": 85, "I 5p": 4, "La 4f": 3, "La 5d": 2, "Ba 5d": 1, "the rest": 5}, "shares_of_the_lowest_empty_state_percent": {"La 5d": 6, "La 4f": 4, "Ba 5d": 2, "O 2p": 1, "the rest": 87}}, "ground_state": {"method": "r²SCAN+rVV10", "program": "our DFT code", "energy_above_hull_meV_per_atom": 39, "magnetic_order": "none"}, "notes_on_the_results": {"notes": ["The highest energy at which Ba 5p holds most of the states is −9.82 eV, and the next band begins 7.30 eV above that."]}, "run_times": {"this_property": ["Our DFT code, r²SCAN+rVV10 single point with density of states, 2 runs (10 atoms, 72 k-points, 728-point k-mesh for the density of states): 24 to 42 s each on 16 vCPUs (Intel Xeon).", "Of these, the runs added for the analysis of the shells (methods run: r²SCAN+rVV10) used 6.4 vCPU-minutes.", "Of these, the runs added for the analysis of the band edges (methods run: r²SCAN+rVV10) used 11 vCPU-minutes.", "A calculation may also rest on runs that weren't added for it."]}}